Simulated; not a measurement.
{"pair": "As–Rb", "atomic_numbers": [33, 37], "series": ["Short-range repulsion between As and another atom", "Short-range repulsion between Rb and another atom"], "about": "The energy of two neutral atoms as they're pushed together, over that of the separate atoms in the same method. It sets how an ion scatters and slows in plasma etching, sputtering and implantation. Each value is that of the lowest electronic state found with the nuclei at rest. A real collision can be too fast to stay in that state, and can eject electrons, and in a solid the neighbours change the last few eV.", "method": "All-electron calculations in PySCF, spin-unrestricted, with scalar relativity (spin-free X2C), Gaussian nuclei, density fitting and no spin–orbit coupling. The basis is Dyall's uncontracted all-electron triple-zeta one, to which we added even-tempered diffuse functions, and d and f functions in its gaps. It has no counterpoise correction. Of the functionals, r²SCAN is the main one, and only ωB97M-V has a term for dispersion.", "search": "At each distance r²SCAN searched the spins and the numbers of filled σ, π, δ and φ orbitals, in the like double-zeta basis, with real orbitals and the symmetry C2v. It moved one electron at a time, tried the neighbouring distances' configurations and orbitals, and tried opposite spins on the two atoms. The other methods ranked up to twelve of its configurations within 2 eV of its lowest, in that basis. Its own lowest few and each of theirs were then run in the triple-zeta basis, where each method gives its lowest. They all start from r²SCAN's orbitals, so they can miss a state that it puts higher or lacks, as where Hartree–Fock would part the two spins further, or slide into another of the same symmetry. No solution's stability was tested, so one may be a saddle point, and too high. For each free atom, up to eight within 2 eV were run in every method. A d-block atom was also run from every high-spin filling of its s and d orbitals, and of their hybrids. Under about 100 eV, Hartree–Fock then made a like search of its own for the pair, and gives the lower of its two results. MP2 and CCSD(T) weren't run on that search's states.", "correlated_methods": "CCSD(T) is unrestricted MP2 in the triple-zeta basis, plus the difference between CCSD(T) and MP2 in the double-zeta one, without its highest empty orbitals. For the pair it's the lowest over the configurations that are lowest in r²SCAN, ωB97M-V or MP2. A run with an amplitude over 0.6 has broken down, and isn't counted, for the pair or for an atom. CCSD(T) also needs the same Hartree–Fock determinant in both bases. So under 100 eV it isn't given where a jump in the difference between their MP2 correlation energies suggests otherwise, as at about 0.2% of points. MP2 and CCSD(T) correlate the outer 24 of the 70 electrons, and are given only at distances where a gap still lies between those and the rest. In MP2 tests of four heavy pairs that freeze shallow shells, that raised the repulsion by up to 4% at 20 to 110 eV, and by up to 16% at a few eV.", "formulas": "ZBL, Kr–C and Molière aren't calculations of this pair. They're the general screened Coulomb formulas that simulators of sputtering and implantation use, with the last two on Firsov's screening length, as in SDTrimSP's manual (Mutzke et al., report IPP 2019-02).", "numerical_checks": "A sample of 89 pairs was searched again, about twice as widely. Atoms with open d shells are the hardest to search, and there is one such atom in 39 of those pairs, and two in 14. Of the sample's 1845 distances, the second search was over 0.05 eV lower at 5 (at worst by 0.08 eV, for Mg–La at 2.2 Å, or 4% of its energy of 2.11 eV), and the first at 4 (at worst by 0.12 eV, for Br–Zr at 2 Å, or 7.1% of its energy of -1.67 eV). At 24 test geometries of 12 pairs, a much finer grid, exact integrals on the same density, and dropping fewer nearly dependent functions each moved r²SCAN's repulsion by at most 0.004 eV, and at most 0.7%.", "lab_check": "This sort of pair hasn't been checked against measurements, which we have only for pairs of noble gases. Pairs of noble gases missed our check against 26 curves of 14 pairs, which were fitted to the scattering of fast beams between 1954 and 1974, and mostly come from one review (Leonas, Sov. Phys. Usp. 15, 266 (1973)). At the middles of those curves, from 0.4 to 78 eV, r²SCAN's closest approach is off by a mean 5.4% (the mark was 5%, the signed mean is +3.7% and the worst 13%), CCSD(T)'s by 5.4% and the ZBL formula's by 9.7%. In its changes between pairs, of a mean 0.61 Å, r²SCAN is off by 21% (the mark was a third), with the right sign in 219 of the 222 over 0.1 Å.", "free_atoms_in_r²SCAN": {"As": {"spin": 3, "highest_filled_level_eV": -6.31}, "Rb": {"spin": 1, "highest_filled_level_eV": -2.49}}, "energies_eV": [{"distance_Å": 0.3, "r²SCAN": 7878.6, "LDA": 7859.6, "PBE0": 7873.8, "ωB97M-V": 7879.1, "Hartree–Fock": 7886.0, "ZBL": 7968.5, "Kr–C": 7819.1, "Molière": 8164.1}, {"distance_Å": 0.35, "r²SCAN": 5305.2, "LDA": 5289.8, "PBE0": 5302.5, "ωB97M-V": 5306.8, "Hartree–Fock": 5314.9, "ZBL": 5372.6, "Kr–C": 5287.8, "Molière": 5756.1}, {"distance_Å": 0.4, "r²SCAN": 3702.2, "LDA": 3688.2, "PBE0": 3700.5, "ωB97M-V": 3704.2, "Hartree–Fock": 3715.1, "MP2": 3709.9, "CCSD(T)": 3710.9, "ZBL": 3747.1, "Kr–C": 3689.6, "Molière": 4188.8}, {"distance_Å": 0.45, "r²SCAN": 2638.6, "LDA": 2626.9, "PBE0": 2636.5, "ωB97M-V": 2639.9, "Hartree–Fock": 2646.6, "MP2": 2644.6, "CCSD(T)": 2644.9, "ZBL": 2685.4, "Kr–C": 2640.0, "Molière": 3118.2}, {"distance_Å": 0.5, "r²SCAN": 1943.0, "LDA": 1933.2, "PBE0": 1941.3, "ωB97M-V": 1944.2, "Hartree–Fock": 1950.0, "MP2": 1948.3, "CCSD(T)": 1948.5, "ZBL": 1967.6, "Kr–C": 1928.9, "Molière": 2360.5}, {"distance_Å": 0.6, "r²SCAN": 1093.1, "LDA": 1086.3, "PBE0": 1092.5, "ωB97M-V": 1094.6, "Hartree–Fock": 1099.2, "MP2": 1096.7, "CCSD(T)": 1097.1, "ZBL": 1112.8, "Kr–C": 1082.8, "Molière": 1401.3}, {"distance_Å": 0.7, "r²SCAN": 612.3, "LDA": 607.2, "PBE0": 612.1, "ωB97M-V": 613.3, "Hartree–Fock": 616.9, "MP2": 613.5, "CCSD(T)": 613.9, "ZBL": 663.2, "Kr–C": 640.5, "Molière": 859.3}, {"distance_Å": 0.8, "r²SCAN": 367.3, "LDA": 363.3, "PBE0": 367.3, "ωB97M-V": 368.2, "Hartree–Fock": 372.0, "MP2": 367.9, "CCSD(T)": 368.5, "ZBL": 410.8, "Kr–C": 393.9, "Molière": 538.8}, {"distance_Å": 0.9, "r²SCAN": 233.8, "LDA": 230.4, "PBE0": 234.0, "ωB97M-V": 234.7, "Hartree–Fock": 238.6, "MP2": 234.3, "CCSD(T)": 234.9, "ZBL": 262.3, "Kr–C": 249.4, "Molière": 343.3}, {"distance_Å": 1.0, "r²SCAN": 154.5, "LDA": 151.5, "PBE0": 154.6, "ωB97M-V": 155.2, "Hartree–Fock": 159.3, "MP2": 155.0, "CCSD(T)": 155.6, "ZBL": 171.7, "Kr–C": 161.5, "Molière": 221.6}, {"distance_Å": 1.1, "r²SCAN": 103.7, "LDA": 101.0, "PBE0": 103.9, "ωB97M-V": 104.3, "Hartree–Fock": 108.4, "MP2": 104.2, "CCSD(T)": 104.8, "ZBL": 114.8, "Kr–C": 106.3, "Molière": 144.5}, {"distance_Å": 1.2, "r²SCAN": 69.88, "LDA": 67.5, "PBE0": 70.01, "ωB97M-V": 70.35, "Hartree–Fock": 74.28, "MP2": 70.32, "CCSD(T)": 70.92, "ZBL": 78.25, "Kr–C": 70.9, "Molière": 94.98}, {"distance_Å": 1.3, "r²SCAN": 47.08, "LDA": 45.0, "PBE0": 47.19, "ωB97M-V": 47.46, "Hartree–Fock": 51.11, "MP2": 47.5, "CCSD(T)": 48.01, "ZBL": 54.24, "Kr–C": 47.77, "Molière": 62.88}, {"distance_Å": 1.4, "r²SCAN": 31.73, "LDA": 29.91, "PBE0": 31.82, "ωB97M-V": 32.03, "Hartree–Fock": 35.41, "MP2": 32.13, "CCSD(T)": 32.56, "ZBL": 38.19, "Kr–C": 32.45, "Molière": 41.87}, {"distance_Å": 1.5, "r²SCAN": 21.42, "LDA": 19.81, "PBE0": 21.5, "ωB97M-V": 21.65, "Hartree–Fock": 24.8, "MP2": 21.82, "CCSD(T)": 22.16, "ZBL": 27.28, "Kr–C": 22.19, "Molière": 28.03}, {"distance_Å": 1.6, "r²SCAN": 14.5, "LDA": 13.05, "PBE0": 14.57, "ωB97M-V": 14.67, "Hartree–Fock": 17.63, "MP2": 14.9, "CCSD(T)": 15.17, "ZBL": 19.74, "Kr–C": 15.26, "Molière": 18.85}, {"distance_Å": 1.8, "r²SCAN": 6.717, "LDA": 5.502, "PBE0": 6.767, "ωB97M-V": 6.782, "Hartree–Fock": 9.452, "MP2": 7.11, "CCSD(T)": 7.255, "ZBL": 10.71, "Kr–C": 7.307, "Molière": 8.617}, {"distance_Å": 2.0, "r²SCAN": 3.156, "LDA": 2.102, "PBE0": 3.183, "ωB97M-V": 3.11, "Hartree–Fock": 5.535, "MP2": 3.525, "CCSD(T)": 3.553, "ZBL": 6.04, "Kr–C": 3.548, "Molière": 3.989}, {"distance_Å": 2.2, "r²SCAN": 1.522, "LDA": 0.6, "PBE0": 1.526, "ωB97M-V": 1.363, "Hartree–Fock": 3.525, "MP2": 1.846, "CCSD(T)": 1.766, "ZBL": 3.516, "Kr–C": 1.741, "Molière": 1.865}, {"distance_Å": 2.4, "r²SCAN": 0.18, "LDA": -0.339, "PBE0": 0.276, "ωB97M-V": 0.256, "Hartree–Fock": 1.749, "MP2": 0.635, "CCSD(T)": 0.601, "ZBL": 2.097, "Kr–C": 0.862, "Molière": 0.88}, {"distance_Å": 2.6, "r²SCAN": -0.582, "LDA": -0.974, "PBE0": -0.476, "ωB97M-V": -0.545, "Hartree–Fock": 0.767, "MP2": -0.158, "CCSD(T)": -0.222, "ZBL": 1.275, "Kr–C": 0.43, "Molière": 0.418}, {"distance_Å": 2.8, "r²SCAN": -0.932, "LDA": -1.344, "PBE0": -0.868, "ωB97M-V": -0.941, "Hartree–Fock": 0.271, "MP2": -0.544, "CCSD(T)": -0.625, "ZBL": 0.786, "Kr–C": 0.215, "Molière": 0.199}], "closest_approach": {"about": "The turning point of a head-on collision with that energy in the centre-of-mass frame, by interpolating each method's energies.", "values": [{"energy_eV": 1, "distance_Å": {"r²SCAN": 2.269, "LDA": 2.135, "PBE0": 2.275, "ωB97M-V": 2.257, "Hartree–Fock": 2.54, "MP2": 2.331, "CCSD(T)": 2.323, "ZBL": 2.7, "Kr–C": 2.357, "Molière": 2.366}, "formulas'_errors_in_%_of_r²SCAN's_distance": {"ZBL": 19.0, "Kr–C": 3.9, "Molière": 4.3}, "of_the_methods_but_Hartree–Fock": {"spread_in_%_of_r²SCAN's_distance": 8.6, "against_ZBL": "all stop the atoms closer together"}}, {"energy_eV": 3, "distance_Å": {"r²SCAN": 2.014, "LDA": 1.929, "PBE0": 2.017, "ωB97M-V": 2.009, "Hartree–Fock": 2.253, "MP2": 2.051, "CCSD(T)": 2.05, "ZBL": 2.261, "Kr–C": 2.047, "Molière": 2.075}, "formulas'_errors_in_%_of_r²SCAN's_distance": {"ZBL": 12.2, "Kr–C": 1.6, "Molière": 3.0}, "of_the_methods_but_Hartree–Fock": {"spread_in_%_of_r²SCAN's_distance": 6.0, "against_ZBL": "all stop the atoms closer together"}}, {"energy_eV": 10, "distance_Å": {"r²SCAN": 1.696, "LDA": 1.663, "PBE0": 1.697, "ωB97M-V": 1.699, "Hartree–Fock": 1.781, "MP2": 1.706, "CCSD(T)": 1.712, "ZBL": 1.823, "Kr–C": 1.714, "Molière": 1.762}, "formulas'_errors_in_%_of_r²SCAN's_distance": {"ZBL": 7.5, "Kr–C": 1.1, "Molière": 3.9}, "of_the_methods_but_Hartree–Fock": {"spread_in_%_of_r²SCAN's_distance": 2.9, "against_ZBL": "all stop the atoms closer together"}}, {"energy_eV": 30, "distance_Å": {"r²SCAN": 1.414, "LDA": 1.399, "PBE0": 1.415, "ωB97M-V": 1.417, "Hartree–Fock": 1.446, "MP2": 1.418, "CCSD(T)": 1.421, "ZBL": 1.471, "Kr–C": 1.421, "Molière": 1.483}, "formulas'_errors_in_%_of_r²SCAN's_distance": {"ZBL": 4.0, "Kr–C": 0.4, "Molière": 4.9}, "of_the_methods_but_Hartree–Fock": {"spread_in_%_of_r²SCAN's_distance": 1.6, "against_ZBL": "all stop the atoms closer together"}}, {"energy_eV": 100, "distance_Å": {"r²SCAN": 1.109, "LDA": 1.103, "PBE0": 1.11, "ωB97M-V": 1.111, "Hartree–Fock": 1.121, "MP2": 1.11, "CCSD(T)": 1.112, "ZBL": 1.136, "Kr–C": 1.115, "Molière": 1.188}, "formulas'_errors_in_%_of_r²SCAN's_distance": {"ZBL": 2.4, "Kr–C": 0.5, "Molière": 7.1}, "of_the_methods_but_Hartree–Fock": {"spread_in_%_of_r²SCAN's_distance": 0.9, "against_ZBL": "all stop the atoms closer together"}}, {"energy_eV": 300, "distance_Å": {"r²SCAN": 0.844, "LDA": 0.841, "PBE0": 0.844, "ωB97M-V": 0.844, "Hartree–Fock": 0.847, "MP2": 0.844, "CCSD(T)": 0.844, "ZBL": 0.869, "Kr–C": 0.859, "Molière": 0.931}, "formulas'_errors_in_%_of_r²SCAN's_distance": {"ZBL": 3.1, "Kr–C": 1.8, "Molière": 10.3}, "of_the_methods_but_Hartree–Fock": {"spread_in_%_of_r²SCAN's_distance": 0.4, "against_ZBL": "all stop the atoms closer together"}}, {"energy_eV": 1000, "distance_Å": {"r²SCAN": 0.615, "LDA": 0.614, "PBE0": 0.615, "ωB97M-V": 0.616, "Hartree–Fock": 0.616, "MP2": 0.616, "CCSD(T)": 0.616, "ZBL": 0.62, "Kr–C": 0.615, "Molière": 0.668}, "formulas'_errors_in_%_of_r²SCAN's_distance": {"ZBL": 0.8, "Kr–C": -0.1, "Molière": 8.6}, "of_the_methods_but_Hartree–Fock": {"spread_in_%_of_r²SCAN's_distance": 0.3, "against_ZBL": "all stop the atoms closer together"}}, {"energy_eV": 3000, "distance_Å": {"r²SCAN": 0.4305, "LDA": 0.4299, "PBE0": 0.4304, "ωB97M-V": 0.4306, "Hartree–Fock": 0.431, "MP2": 0.4307, "CCSD(T)": 0.4308, "ZBL": 0.433, "Kr–C": 0.4305, "Molière": 0.4568}, "formulas'_errors_in_%_of_r²SCAN's_distance": {"ZBL": 0.6, "Kr–C": 0.0, "Molière": 6.1}, "of_the_methods_but_Hartree–Fock": {"spread_in_%_of_r²SCAN's_distance": 0.2, "against_ZBL": "all stop the atoms closer together"}}]}, "momentum_transfer_cross_section": {"about": "The classical scattering integral of 1 − cos θ over the impact area, at that energy in the centre-of-mass frame, by our own quadrature. A calculated curve counts only where it's positive, so the pair's attraction is left out. The nuclear stopping is the energy that the moving atom loses to one at rest, integrated over the impact area, and so is that area times half its loss in a head-on collision. It's for the elements' mean masses, and leaves out electronic stopping.", "values": [{"energy_eV": 100, "area_Å²": {"r²SCAN": 4.52, "LDA": 4.46, "PBE0": 4.52, "ωB97M-V": 4.53, "Hartree–Fock": 4.62, "MP2": 4.52, "CCSD(T)": 4.54, "ZBL": 4.74, "Kr–C": 4.54, "Molière": 5.08}, "formulas'_errors_in_%_of_r²SCAN's_area": {"ZBL": 4.8, "Kr–C": 0.4, "Molière": 12.3}, "nuclear_stopping": {"As on Rb": {"energy_in_the_laboratory_eV": 188, "eV_Å²": {"r²SCAN": 422.0, "ZBL": 443.0}}, "Rb on As": {"energy_in_the_laboratory_eV": 214, "eV_Å²": {"r²SCAN": 481.0, "ZBL": 505.0}}}}, {"energy_eV": 300, "area_Å²": {"r²SCAN": 2.71, "LDA": 2.69, "PBE0": 2.71, "ωB97M-V": 2.72, "Hartree–Fock": 2.74, "MP2": 2.72, "CCSD(T)": 2.72, "ZBL": 2.85, "Kr–C": 2.78, "Molière": 3.22}, "formulas'_errors_in_%_of_r²SCAN's_area": {"ZBL": 5.0, "Kr–C": 2.4, "Molière": 18.8}, "nuclear_stopping": {"As on Rb": {"energy_in_the_laboratory_eV": 563, "eV_Å²": {"r²SCAN": 760.0, "ZBL": 799.0}}, "Rb on As": {"energy_in_the_laboratory_eV": 642, "eV_Å²": {"r²SCAN": 868.0, "ZBL": 911.0}}}}, {"energy_eV": 1000, "area_Å²": {"r²SCAN": 1.45, "LDA": 1.44, "PBE0": 1.45, "ωB97M-V": 1.45, "Hartree–Fock": 1.45, "MP2": 1.45, "CCSD(T)": 1.45, "ZBL": 1.51, "Kr–C": 1.48, "Molière": 1.76}, "formulas'_errors_in_%_of_r²SCAN's_area": {"ZBL": 4.2, "Kr–C": 2.3, "Molière": 21.4}, "nuclear_stopping": {"As on Rb": {"energy_in_the_laboratory_eV": 1877, "eV_Å²": {"r²SCAN": 1350.0, "ZBL": 1410.0}}, "Rb on As": {"energy_in_the_laboratory_eV": 2141, "eV_Å²": {"r²SCAN": 1540.0, "ZBL": 1610.0}}}}, {"energy_eV": 3000, "area_Å²": {"r²SCAN": 0.76, "LDA": 0.758, "PBE0": 0.76, "ωB97M-V": 0.761, "Hartree–Fock": 0.762, "MP2": 0.762, "CCSD(T)": 0.762, "ZBL": 0.769, "Kr–C": 0.759, "Molière": 0.881}, "formulas'_errors_in_%_of_r²SCAN's_area": {"ZBL": 1.1, "Kr–C": -0.2, "Molière": 15.8}, "nuclear_stopping": {"As on Rb": {"energy_in_the_laboratory_eV": 5630, "eV_Å²": {"r²SCAN": 2130.0, "ZBL": 2150.0}}, "Rb on As": {"energy_in_the_laboratory_eV": 6422, "eV_Å²": {"r²SCAN": 2430.0, "ZBL": 2460.0}}}}]}, "electronic_states": {"about": "In r²SCAN. The screening is the energy as a share of the bare nuclei's repulsion. The spin is the excess of electrons with one spin over those with the other, or 2S. Where S² is well over S(S + 1), the determinant mixes several spin states, and its spin needn't be the true ground state's. Other methods' spins are given where their lowest configuration's differs. A dipole is positive if the second atom's end is. The next configuration's energy is over the lowest's, and is given only where one that was run lies within 1 eV. It has to differ in its numbers of σ, π, δ or φ electrons, or of doubly filled orbitals.", "values": [{"distance_Å": 0.3, "screening": 0.134, "electrons": "28 σ, 30 π, 12 δ", "spin": 2, "S²": 2.0, "highest_filled_level_eV": -4.1, "dipole_D": 1.8, "starts_tried": 9}, {"distance_Å": 0.35, "screening": 0.106, "electrons": "28 σ, 30 π, 12 δ", "spin": 2, "S²": 2.0, "highest_filled_level_eV": -4.34, "dipole_D": 1.2, "starts_tried": 10}, {"distance_Å": 0.4, "screening": 0.0842, "electrons": "28 σ, 30 π, 12 δ", "spin": 2, "S²": 2.01, "highest_filled_level_eV": -2.31, "dipole_D": -3.31, "next_configuration_eV": 0.61, "starts_tried": 11}, {"distance_Å": 0.45, "screening": 0.0675, "electrons": "28 σ, 30 π, 12 δ", "spin": 2, "S²": 2.01, "highest_filled_level_eV": -3.59, "dipole_D": 1.71, "starts_tried": 16}, {"distance_Å": 0.5, "screening": 0.0553, "electrons": "28 σ, 30 π, 12 δ", "spin": 2, "S²": 2.01, "highest_filled_level_eV": -4.2, "dipole_D": 1.47, "starts_tried": 23}, {"distance_Å": 0.6, "screening": 0.0373, "electrons": "30 σ, 30 π, 10 δ", "spin": 4, "S²": 6.01, "highest_filled_level_eV": -3.8, "dipole_D": 2.21, "starts_tried": 18}, {"distance_Å": 0.7, "screening": 0.0244, "electrons": "30 σ, 32 π, 8 δ", "spin": 0, "S²": 0.0, "highest_filled_level_eV": -3.61, "dipole_D": 3.04, "spin_in_other_methods": {"Hartree–Fock": 4}, "next_configuration_eV": 0.24, "starts_tried": 19}, {"distance_Å": 0.8, "screening": 0.0167, "electrons": "30 σ, 32 π, 8 δ", "spin": 0, "S²": 0.0, "highest_filled_level_eV": -3.68, "dipole_D": 3.39, "next_configuration_eV": 0.97, "starts_tried": 15}, {"distance_Å": 0.9, "screening": 0.012, "electrons": "30 σ, 32 π, 8 δ", "spin": 0, "S²": 0.0, "highest_filled_level_eV": -3.77, "dipole_D": 3.7, "starts_tried": 14}, {"distance_Å": 1.0, "screening": 0.00878, "electrons": "30 σ, 32 π, 8 δ", "spin": 0, "S²": 0.0, "highest_filled_level_eV": -3.85, "dipole_D": 3.96, "starts_tried": 14}, {"distance_Å": 1.1, "screening": 0.00649, "electrons": "30 σ, 32 π, 8 δ", "spin": 0, "S²": 0.0, "highest_filled_level_eV": -3.91, "dipole_D": 4.22, "starts_tried": 14}, {"distance_Å": 1.2, "screening": 0.00477, "electrons": "30 σ, 32 π, 8 δ", "spin": 0, "S²": 0.0, "highest_filled_level_eV": -3.95, "dipole_D": 4.49, "starts_tried": 7}, {"distance_Å": 1.3, "screening": 0.00348, "electrons": "30 σ, 32 π, 8 δ", "spin": 0, "S²": 0.0, "highest_filled_level_eV": -3.98, "dipole_D": 4.78, "starts_tried": 7}, {"distance_Å": 1.4, "screening": 0.00253, "electrons": "30 σ, 32 π, 8 δ", "spin": 0, "S²": 0.0, "highest_filled_level_eV": -4.0, "dipole_D": 5.08, "starts_tried": 7}, {"distance_Å": 1.5, "screening": 0.00183, "electrons": "30 σ, 32 π, 8 δ", "spin": 0, "S²": 0.0, "highest_filled_level_eV": -3.99, "dipole_D": 5.37, "starts_tried": 7}, {"distance_Å": 1.6, "screening": 0.00132, "electrons": "30 σ, 32 π, 8 δ", "spin": 0, "S²": 0.0, "highest_filled_level_eV": -3.97, "dipole_D": 5.65, "starts_tried": 7}, {"distance_Å": 1.8, "screening": 0.000688, "electrons": "30 σ, 32 π, 8 δ", "spin": 0, "S²": 0.0, "highest_filled_level_eV": -3.88, "dipole_D": 6.15, "starts_tried": 7}, {"distance_Å": 2.0, "screening": 0.000359, "electrons": "30 σ, 32 π, 8 δ", "spin": 0, "S²": 0.0, "highest_filled_level_eV": -3.77, "dipole_D": 6.64, "starts_tried": 7}, {"distance_Å": 2.2, "screening": 0.00019, "electrons": "30 σ, 32 π, 8 δ", "spin": 0, "S²": 0.0, "highest_filled_level_eV": -3.66, "dipole_D": 7.2, "spin_in_other_methods": {"Hartree–Fock": 2}, "next_configuration_eV": 0.11, "starts_tried": 16}, {"distance_Å": 2.4, "screening": 2.45e-05, "electrons": "31 σ, 31 π, 8 δ", "spin": 2, "S²": 2.01, "highest_filled_level_eV": -3.23, "dipole_D": 7.58, "next_configuration_eV": 0.62, "starts_tried": 17}, {"distance_Å": 2.6, "screening": -8.61e-05, "electrons": "31 σ, 31 π, 8 δ", "spin": 2, "S²": 2.01, "highest_filled_level_eV": -3.01, "dipole_D": 8.5, "next_configuration_eV": 0.31, "starts_tried": 17}, {"distance_Å": 2.8, "screening": -0.000148, "electrons": "31 σ, 31 π, 8 δ", "spin": 2, "S²": 2.01, "highest_filled_level_eV": -2.82, "dipole_D": 9.38, "next_configuration_eV": 0.02, "starts_tried": 18}]}, "convergence_with_the_basis": [{"distance_Å": 0.45, "r²SCAN_eV": {"double_zeta": 2662.9, "triple_zeta": 2638.6, "quadruple_zeta": 2636.7}, "triple_over_quadruple_in_%": 0.1}, {"distance_Å": 0.8, "r²SCAN_eV": {"double_zeta": 369.4, "triple_zeta": 367.3, "quadruple_zeta": 366.4}, "triple_over_quadruple_in_%": 0.2}, {"distance_Å": 1.4, "r²SCAN_eV": {"double_zeta": 31.91, "triple_zeta": 31.73, "quadruple_zeta": 31.62}, "triple_over_quadruple_in_%": 0.3}, {"distance_Å": 2.0, "r²SCAN_eV": {"double_zeta": 3.159, "triple_zeta": 3.156, "quadruple_zeta": 3.125}, "triple_over_quadruple_in_%": 1.0}], "against_VASP": {"about": "How close VASP's PAW files can come. These are other runs than those above: r²SCAN without spin and with Fermi smearing of 0.3 eV, for the pair and its atoms, so that both codes treat spin and occupations alike. The values are free energies. VASP had its PBE-made files, a cubic box of 11 Å and the stated cutoff. Its error is against PySCF with all electrons, and includes those of its frozen cores, its overlapping spheres, its cutoff and its box, and that of PySCF's basis. The box's reached 3.5% in tests with Cs, at 3 eV. VASP's error is given as a percentage only where the all-electron repulsion is over 3 eV. A null is a run that didn't converge or finish, as VASP's may not where its spheres overlap far.", "values": [{"distance_Å": 1.0, "all_electrons_eV": 153.6, "VASP_eV": {"As and Rb_pv at 400 eV": 75.18, "As_d and Rb_sv at 400 eV": 199.2, "As_sv_GW and Rb_sv_GW at 900 eV": 190.2}, "error_in_%": {"As and Rb_pv at 400 eV": -51.0, "As_d and Rb_sv at 400 eV": 29.8, "As_sv_GW and Rb_sv_GW at 900 eV": 23.8}}, {"distance_Å": 1.1, "all_electrons_eV": 102.8, "VASP_eV": {"As and Rb_pv at 400 eV": 53.23, "As_d and Rb_sv at 400 eV": 129.4, "As_sv_GW and Rb_sv_GW at 900 eV": 119.3}, "error_in_%": {"As and Rb_pv at 400 eV": -48.2, "As_d and Rb_sv at 400 eV": 25.9, "As_sv_GW and Rb_sv_GW at 900 eV": 16.0}}, {"distance_Å": 1.2, "all_electrons_eV": 68.98, "VASP_eV": {"As and Rb_pv at 400 eV": 38.19, "As_d and Rb_sv at 400 eV": 83.97, "As_sv_GW and Rb_sv_GW at 900 eV": 74.78}, "error_in_%": {"As and Rb_pv at 400 eV": -44.6, "As_d and Rb_sv at 400 eV": 21.7, "As_sv_GW and Rb_sv_GW at 900 eV": 8.4}}, {"distance_Å": 1.3, "all_electrons_eV": 46.18, "VASP_eV": {"As and Rb_pv at 400 eV": 27.85, "As_d and Rb_sv at 400 eV": 54.17, "As_sv_GW and Rb_sv_GW at 900 eV": 47.81}, "error_in_%": {"As and Rb_pv at 400 eV": -39.7, "As_d and Rb_sv at 400 eV": 17.3, "As_sv_GW and Rb_sv_GW at 900 eV": 3.5}}, {"distance_Å": 1.4, "all_electrons_eV": 30.83, "VASP_eV": {"As and Rb_pv at 400 eV": 20.6, "As_d and Rb_sv at 400 eV": 34.8, "As_sv_GW and Rb_sv_GW at 900 eV": 31.2}, "error_in_%": {"As and Rb_pv at 400 eV": -33.2, "As_d and Rb_sv at 400 eV": 12.9, "As_sv_GW and Rb_sv_GW at 900 eV": 1.2}}, {"distance_Å": 1.5, "all_electrons_eV": 20.52, "VASP_eV": {"As and Rb_pv at 400 eV": 15.35, "As_d and Rb_sv at 400 eV": 22.37, "As_sv_GW and Rb_sv_GW at 900 eV": 20.6}, "error_in_%": {"As and Rb_pv at 400 eV": -25.2, "As_d and Rb_sv at 400 eV": 9.0, "As_sv_GW and Rb_sv_GW at 900 eV": 0.4}}, {"distance_Å": 1.6, "all_electrons_eV": 13.6, "VASP_eV": {"As and Rb_pv at 400 eV": 11.4, "As_d and Rb_sv at 400 eV": 14.45, "As_sv_GW and Rb_sv_GW at 900 eV": 13.64}, "error_in_%": {"As and Rb_pv at 400 eV": -16.1, "As_d and Rb_sv at 400 eV": 6.3, "As_sv_GW and Rb_sv_GW at 900 eV": 0.3}}, {"distance_Å": 1.8, "all_electrons_eV": 5.809, "VASP_eV": {"As and Rb_pv at 400 eV": 5.983, "As_d and Rb_sv at 400 eV": 6.076, "As_sv_GW and Rb_sv_GW at 900 eV": 5.877}, "error_in_%": {"As and Rb_pv at 400 eV": 3.0, "As_d and Rb_sv at 400 eV": 4.6, "As_sv_GW and Rb_sv_GW at 900 eV": 1.2}}, {"distance_Å": 2.0, "all_electrons_eV": 2.198, "VASP_eV": {"As and Rb_pv at 400 eV": 2.72, "As_d and Rb_sv at 400 eV": 2.366, "As_sv_GW and Rb_sv_GW at 900 eV": 2.29}}, {"distance_Å": 2.2, "all_electrons_eV": 0.365, "VASP_eV": {"As and Rb_pv at 400 eV": 0.755, "As_d and Rb_sv at 400 eV": 0.489, "As_sv_GW and Rb_sv_GW at 900 eV": 0.457}}]}, "run_times": ["a free atom's levels in PySCF, in r²SCAN and then Hartree–Fock, to choose its frozen core, 2 runs (1 atoms): 3 to 5 s each on 16 vCPUs (AMD EPYC, Intel Xeon).", "all-electron runs of a free atom in PySCF: a search of its configurations in r²SCAN, and then LDA, PBE0, ωB97M-V, Hartree–Fock, MP2 and CCSD(T), 2 runs (1 atoms): 27 to 30 s each on 16 vCPUs (AMD EPYC, Intel Xeon).", "all-electron runs of the pair at each distance in PySCF: a search of its configurations in r²SCAN, and then LDA, PBE0, ωB97M-V, Hartree–Fock, MP2 and CCSD(T) (2 atoms): 3,116 s on 32 vCPUs (Intel Xeon).", "a search of the pair's configurations, in all-electron Hartree–Fock in PySCF (2 atoms): 1,480 s on 16 vCPUs (AMD EPYC).", "all-electron r²SCAN single points without spin in PySCF, of the pair and its atoms (2 atoms): 99 s on 16 vCPUs (AMD EPYC)."]}